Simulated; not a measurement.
{"subject": "A step of wet etching: the Si–O bond of Si(OH)₂F–OSiH₃, attacked in water by water, helped by HF, with 3 further water molecules", "context": "The cluster is a free molecule that stands for one site of SiO₂, with no lattice to hold it. The etchant is met in dilute HF. Clusters and etchants are crossed systematically, so this needn't be a workable etch, and one step's rate isn't a film's etch rate.", "cluster_smiles": "O[Si:1](O)(F)[O:2][SiH3]", "etchant_smiles": "[OH2:3].F", "numbered_atoms": "1 is the centre, 2 leaves it, and 3 or an atom like it attacks. Protons on N, O, S and halogens are free to move, so the names are of the starting forms.", "total_charge": 0, "method": {"search": "A learned potential (OrbMol-v2), with a correction for the solvent that we fitted to DFT, searched at random for the complexes, intermediates and saddles, with protons passing directly or by way of the other molecules. It kept only paths on which the named etchant breaks the named bond, though a water may bind the centre too, and which leave the cluster's other bonds whole. So an attack by another of the molecules, on another bond or on a capping group may be faster. Most of that search ran on a quicker network that we taught to copy the potential, which then refined the lowest. All structures are closed shells, so no path by way of radicals, or of the solid's own electrons and holes, was searched.", "structures_and_vibrations": "B3LYP-D4 in PySCF, in a C-PCM continuum of water with SMD's radii (but at least 2 Å for metals), then converged the lowest candidates, followed each saddle downhill to both its ends by relaxations in short steps, and gave the vibrations, by differences of its forces. Its basis is def2-SVP on H to F, and def2-TZVP on heavier atoms without the main groups' f functions, with diffuse functions on N, chalcogens and halogens. Every structure, vibration and energy here is from DFT or beyond. ", "energies": "Final energies are single points by PySCF, in the def2-TZVPD basis with density fitting, in SMD's continuum of water at 25 °C, with SMD18's radii for Br and I and at least 2 Å for each metal. Elements past Kr have def2's scalar-relativistic core potentials, and there is no other relativity, no spin–orbit coupling and no counterpoise correction. The second continuum is C-PCM, with 1.2 times the van der Waals radii (1.32 Å for H, and at least 2.4 Å for metals) and no surface tensions. The values in a vacuum are on the same structures. There most ions with two or more negative charges don't bind their last electrons, which only the basis holds in. CCSD(T) is a composite estimate of its basis limit in a vacuum, with ωB97M-V's solvation energy added: Hartree–Fock in quadruple zeta, MP2's correlation extrapolated from triple and quadruple zeta (both by PySCF), and Psi4's DLPNO-CCSD(T) less its local MP2 in triple zeta, with its normal cut-offs, but for a tight one on pairs and looser ones on triples. The bases are jun-cc-pV(n+d)Z for H, B to F and Al to Cl, cc-pwCVnZ for the d block, and aug-cc-pwCVnZ less its highest diffuse shell for the heavier p block, with core potentials from Cu on. The d block's outer cores and the heavier p block's d shells are correlated, and other cores are frozen. On 14 small reactions of ours, the local approximation was 0.014 eV (0.6% of their mean size) from canonical CCSD(T) on average, and at most 0.04 eV (3%), and bound every complex a little too weakly.", "charges_and_bond_orders": "Charges, Wiberg's bond orders (both in intrinsic atomic orbitals) and frontier levels are ωB97M-V's in SMD. Atoms are numbered by their lines in that point's own structure, and angles are in degrees.", "free_energies": "A free energy adds to each method's energy the zero-point and thermal terms of a rigid rotor and harmonic oscillator, with Grimme's free-rotor entropy for soft modes, at 1 mol/L. Each state is the lowest arrangement that was found for it, with no symmetry number or entropy of conformers, so values are for one bond. Changes of conformer and of hydrogen bonds, the moves of protons away from an intermediate's centre or within the reactants' and products' complexes, and a metal's uptake of water are all taken to be fast.", "barriers_and_rates": "The barrier is the largest rise in free energy along the path, from the separate reactants, their complex, or any intermediate that is reached before that rise's top. B3LYP-D4, with estimated thermal terms, judges which minima off the path are so reached. But where such a minimum seemed deep enough to raise the barrier, and its way in lay within about 30 kJ/mol of that top, ωB97M-V at 25 °C settles it for all methods. Every method's barrier is along the path that is lowest by ωB97M-V, which needn't be its own lowest. Rates are Eyring's, with no tunnelling or recrossing. The continuum is that of pure water at 25 °C at every temperature, which is a rough stand-in for a hot or concentrated bath, and its own entropy is counted in the energy. Bringing molecules together costs a gas's entropy here, so a barrier from the separate reactants probably grows too fast with temperature, by roughly 15 kJ/mol in 100 K, and these rates give no reliable activation energy."}, "known_errors": "These calculations missed their check against measurements, in every method. On 31 measured rates of molecules in water, ωB97M-V's barriers are 13 kJ/mol (17%) off on average, which is over a hundredfold in rate. It orders 49 of 53 clearly different pairs of molecules' rates rightly, but its differences are about as far off as the measured ones are large. Against 19 etch rates of Si, Ge and their compounds, each taken as one site's barrier, it's 27 kJ/mol (30%) off, and orders only 16 of 21 clear pairs rightly, so it doesn't predict selectivities. Its 22 activation energies are 30 kJ/mol (51%) too low on average. No molecule tested an oxidation, fluoride's attack on Si, or any bond of Si or Ge but Si–O, and nothing tested HfO₂, ZrO₂, a low-k film or any III–V compound but AlN. For Si–O bonds, ωB97M-V's barriers are 13 kJ/mol (19%) too high on average for four methylsiloxanes with H₃O⁺ and OH⁻, but 30 (30%) too low against six etch rates of silica. Water's own path also runs in such a bath, so a barrier above water's doesn't mean that this etchant slows the step. In our own tests, three new searches in place of the one, with an earlier and less thorough way of following them up, moved 102 barriers by 4 kJ/mol (6%) on average, 13 of them by over 10, and by at most 26. Converging and vibrating the structures again in a triple-zeta basis on every atom moved 21 smaller cases' barriers by 1.2 kJ/mol (1.4%) on average, and by at most 4. The forces leave out the grid's response. Adding it, on a finer grid, moved 34 structures' free energies by 0.3 kJ/mol on average (0.4% of a typical barrier), and by at most 3.", "separate_reactants": {"about": "The zero of every level is the cluster alone at 1 mol/L, and the etchant together with its waters at 1 mol/L, each in the continuum.", "cluster": {"centre": "Si2", "centre's_charge": 2.03, "centre's_neighbours": [{"atoms": "Si2–O5", "group": "O(Si), which leaves", "length_ang": 1.601, "bond_order": 0.75, "charge": -1.02, "hydrogen_bonds_accepted": 0}, {"atoms": "Si2–O1", "group": "OH", "length_ang": 1.622, "bond_order": 0.77, "charge": -0.91, "hydrogen_bonds_accepted": 0, "angle_from_the_leaving_atom": 113}, {"atoms": "Si2–O3", "group": "OH", "length_ang": 1.62, "bond_order": 0.77, "charge": -0.91, "hydrogen_bonds_accepted": 0, "angle_from_the_leaving_atom": 109}, {"atoms": "Si2–F4", "group": "F", "length_ang": 1.611, "bond_order": 0.62, "charge": -0.59, "hydrogen_bonds_accepted": 0, "angle_from_the_leaving_atom": 107}], "highest_filled_eV": -11.373, "lowest_empty_eV": 0.613, "imaginary_modes_counted_as_real_per_cm": ["38i"]}, "etchant_with_its_waters": {"molecules": "HF + 4 H₂O", "highest_filled_eV": -11.544, "imaginary_modes_counted_as_real_per_cm": ["13i"]}}, "mechanism": "associative: the centre takes a new group, and the bond breaks afterwards", "lowest_path_found": [{"point": "the reactants' complex", "molecules": "Si₂H₅O₃F + HF + 4 H₂O", "free_energy_at_25_C_kJ_per_mol": {"ωB97M-V": 18.2, "PBE0-D3(BJ)": 14.1, "r²SCAN-D4": 11.0, "LC-ωPBE-D3(BJ)": 18.9, "CCSD(T)": 22.3, "ωB97M-V in C-PCM": 23.1}, "energy_without_thermal_terms_by_ωB97M-V_kJ_per_mol": -46.6, "centre": "Si2", "centre's_charge": 2.0, "centre's_neighbours": [{"atoms": "Si2–O5", "group": "O(Si), which leaves", "length_ang": 1.608, "bond_order": 0.74, "charge": -1.02, "hydrogen_bonds_accepted": 0}, {"atoms": "Si2–O1", "group": "OH", "length_ang": 1.623, "bond_order": 0.76, "charge": -0.92, "hydrogen_bonds_accepted": 1, "angle_from_the_leaving_atom": 111}, {"atoms": "Si2–O3", "group": "OH", "length_ang": 1.616, "bond_order": 0.8, "charge": -0.93, "hydrogen_bonds_accepted": 0, "angle_from_the_leaving_atom": 114}, {"atoms": "Si2–F4", "group": "F", "length_ang": 1.611, "bond_order": 0.62, "charge": -0.59, "hydrogen_bonds_accepted": 0, "angle_from_the_leaving_atom": 108}]}, {"point": "saddle 1", "what": "Between the two ends of its descents, Si2–O9 forms and H21 moves from O9 to O10.", "unstable_mode_per_cm": "546i", "that_mode_mostly_changes": ["O9–H21", "O10–H21"], "free_energy_at_25_C_kJ_per_mol": {"ωB97M-V": 67.1, "PBE0-D3(BJ)": 66.7, "r²SCAN-D4": 58.1, "LC-ωPBE-D3(BJ)": 66.1, "CCSD(T)": 76.5, "ωB97M-V in C-PCM": 79.2}, "energy_without_thermal_terms_by_ωB97M-V_kJ_per_mol": -0.4, "centre": "Si2", "centre's_charge": 1.92, "centre's_neighbours": [{"atoms": "Si2–O5", "group": "O(Si), which leaves", "length_ang": 1.651, "bond_order": 0.68, "charge": -1.03, "hydrogen_bonds_accepted": 0}, {"atoms": "Si2–O1", "group": "OH", "length_ang": 1.672, "bond_order": 0.69, "charge": -0.88, "hydrogen_bonds_accepted": 1, "angle_from_the_leaving_atom": 118}, {"atoms": "Si2–O3", "group": "OH", "length_ang": 1.657, "bond_order": 0.74, "charge": -0.91, "hydrogen_bonds_accepted": 0, "angle_from_the_leaving_atom": 121}, {"atoms": "Si2–F4", "group": "F", "length_ang": 1.683, "bond_order": 0.52, "charge": -0.63, "hydrogen_bonds_accepted": 0, "angle_from_the_leaving_atom": 94}, {"atoms": "Si2–O9", "group": "OH", "length_ang": 1.948, "bond_order": 0.38, "charge": -0.74, "hydrogen_bonds_accepted": 2, "angle_from_the_leaving_atom": 84}], "other_changing_bonds": [{"atoms": "O9–H21", "length_ang": 1.241, "bond_order": 0.39}, {"atoms": "O10–H21", "length_ang": 1.181, "bond_order": 0.45}]}, {"point": "intermediate 1", "what": "an adduct", "molecules": "Si₂H₆O₄F⁻ + HF + H₃O⁺ + 2 H₂O", "free_energy_at_25_C_kJ_per_mol": {"ωB97M-V": 61.8, "PBE0-D3(BJ)": 57.8, "r²SCAN-D4": 48.6, "LC-ωPBE-D3(BJ)": 59.4, "CCSD(T)": 72.9}, "energy_without_thermal_terms_by_ωB97M-V_kJ_per_mol": -14.7, "centre": "Si2", "centre's_charge": 1.91, "centre's_neighbours": [{"atoms": "Si2–O5", "group": "O(Si), which leaves", "length_ang": 1.767, "bond_order": 0.51, "charge": -0.99, "hydrogen_bonds_accepted": 1}, {"atoms": "Si2–O1", "group": "OH", "length_ang": 1.687, "bond_order": 0.67, "charge": -0.88, "hydrogen_bonds_accepted": 1, "angle_from_the_leaving_atom": 91}, {"atoms": "Si2–O3", "group": "OH", "length_ang": 1.69, "bond_order": 0.65, "charge": -0.86, "hydrogen_bonds_accepted": 1, "angle_from_the_leaving_atom": 89}, {"atoms": "Si2–F4", "group": "F", "length_ang": 1.74, "bond_order": 0.48, "charge": -0.66, "hydrogen_bonds_accepted": 0, "angle_from_the_leaving_atom": 179}, {"atoms": "Si2–O7", "group": "OH", "length_ang": 1.673, "bond_order": 0.7, "charge": -0.9, "hydrogen_bonds_accepted": 0, "angle_from_the_leaving_atom": 90}]}, {"point": "saddle 2", "what": "Between the two ends of its descents, H20 moves from O9 to O5.", "unstable_mode_per_cm": "342i", "that_mode_mostly_changes": ["O9–H20", "O5–H20"], "free_energy_at_25_C_kJ_per_mol": {"ωB97M-V": 57.7, "PBE0-D3(BJ)": 55.2, "r²SCAN-D4": 47.5, "LC-ωPBE-D3(BJ)": 55.7, "CCSD(T)": 67.8, "ωB97M-V in C-PCM": 62.5}, "energy_without_thermal_terms_by_ωB97M-V_kJ_per_mol": -13.6, "note": "By ωB97M-V, with the thermal terms, it lies under a neighbouring minimum, and so is no barrier from that side.", "centre": "Si2", "centre's_charge": 1.92, "centre's_neighbours": [{"atoms": "Si2–O5", "group": "OH(Si), which leaves", "length_ang": 1.837, "bond_order": 0.43, "charge": -0.89, "hydrogen_bonds_accepted": 0}, {"atoms": "Si2–O1", "group": "OH", "length_ang": 1.676, "bond_order": 0.69, "charge": -0.89, "hydrogen_bonds_accepted": 1, "angle_from_the_leaving_atom": 89}, {"atoms": "Si2–O3", "group": "OH", "length_ang": 1.678, "bond_order": 0.67, "charge": -0.87, "hydrogen_bonds_accepted": 1, "angle_from_the_leaving_atom": 88}, {"atoms": "Si2–F4", "group": "F", "length_ang": 1.711, "bond_order": 0.51, "charge": -0.65, "hydrogen_bonds_accepted": 0, "angle_from_the_leaving_atom": 179}, {"atoms": "Si2–O7", "group": "OH", "length_ang": 1.664, "bond_order": 0.71, "charge": -0.9, "hydrogen_bonds_accepted": 0, "angle_from_the_leaving_atom": 86}], "other_changing_bonds": [{"atoms": "O5–H20", "length_ang": 1.151, "bond_order": 0.47}, {"atoms": "O9–H20", "length_ang": 1.275, "bond_order": 0.36}]}, {"point": "intermediate 2", "what": "an adduct", "molecules": "Si₂H₇O₄F + HF + 3 H₂O", "free_energy_at_25_C_kJ_per_mol": {"ωB97M-V": 58.5, "PBE0-D3(BJ)": 58.0, "r²SCAN-D4": 51.5, "LC-ωPBE-D3(BJ)": 57.9, "CCSD(T)": 67.2, "ωB97M-V in C-PCM": 62.4}, "energy_without_thermal_terms_by_ωB97M-V_kJ_per_mol": -15.5, "centre": "Si2", "centre's_charge": 1.93, "centre's_neighbours": [{"atoms": "Si2–O5", "group": "OH(Si), which leaves", "length_ang": 1.861, "bond_order": 0.41, "charge": -0.86, "hydrogen_bonds_accepted": 0}, {"atoms": "Si2–O1", "group": "OH", "length_ang": 1.672, "bond_order": 0.69, "charge": -0.89, "hydrogen_bonds_accepted": 1, "angle_from_the_leaving_atom": 88}, {"atoms": "Si2–O3", "group": "OH", "length_ang": 1.674, "bond_order": 0.68, "charge": -0.87, "hydrogen_bonds_accepted": 1, "angle_from_the_leaving_atom": 87}, {"atoms": "Si2–F4", "group": "F", "length_ang": 1.703, "bond_order": 0.52, "charge": -0.64, "hydrogen_bonds_accepted": 0, "angle_from_the_leaving_atom": 178}, {"atoms": "Si2–O7", "group": "OH", "length_ang": 1.661, "bond_order": 0.71, "charge": -0.9, "hydrogen_bonds_accepted": 0, "angle_from_the_leaving_atom": 85}]}, {"point": "saddle 3", "what": "Between the two ends of its descents, Si2–O5 breaks.", "unstable_mode_per_cm": "144i", "that_mode_mostly_changes": ["Si2–O5"], "free_energy_at_25_C_kJ_per_mol": {"ωB97M-V": 59.0, "PBE0-D3(BJ)": 60.7, "r²SCAN-D4": 55.0, "LC-ωPBE-D3(BJ)": 62.2, "CCSD(T)": 67.7, "ωB97M-V in C-PCM": 61.9}, "energy_without_thermal_terms_by_ωB97M-V_kJ_per_mol": -10.5, "centre": "Si2", "centre's_charge": 1.96, "centre's_neighbours": [{"atoms": "Si2–O5", "group": "OH(Si), which leaves", "length_ang": 2.246, "bond_order": 0.21, "charge": -0.88, "hydrogen_bonds_accepted": 0}, {"atoms": "Si2–O1", "group": "OH", "length_ang": 1.639, "bond_order": 0.74, "charge": -0.89, "hydrogen_bonds_accepted": 0, "angle_from_the_leaving_atom": 80}, {"atoms": "Si2–O3", "group": "OH", "length_ang": 1.648, "bond_order": 0.72, "charge": -0.88, "hydrogen_bonds_accepted": 1, "angle_from_the_leaving_atom": 84}, {"atoms": "Si2–F4", "group": "F", "length_ang": 1.639, "bond_order": 0.57, "charge": -0.61, "hydrogen_bonds_accepted": 0, "angle_from_the_leaving_atom": 179}, {"atoms": "Si2–O7", "group": "OH", "length_ang": 1.65, "bond_order": 0.72, "charge": -0.88, "hydrogen_bonds_accepted": 1, "angle_from_the_leaving_atom": 83}]}, {"point": "the products' complex", "molecules": "SiH₃O₃F + SiH₄O + HF + 3 H₂O", "free_energy_at_25_C_kJ_per_mol": {"ωB97M-V": 32.7, "PBE0-D3(BJ)": 25.2, "r²SCAN-D4": 22.1, "LC-ωPBE-D3(BJ)": 31.8, "CCSD(T)": 39.5, "ωB97M-V in C-PCM": 39.1}, "energy_without_thermal_terms_by_ωB97M-V_kJ_per_mol": -27.1, "centre": "Si2", "centre's_charge": 2.0, "centre's_neighbours": [{"atoms": "Si2–O5", "group": "OH(Si), which leaves", "length_ang": 3.635, "bond_order": 0, "charge": -0.89, "hydrogen_bonds_accepted": 1}, {"atoms": "Si2–O1", "group": "OH", "length_ang": 1.627, "bond_order": 0.76, "charge": -0.91, "hydrogen_bonds_accepted": 0}, {"atoms": "Si2–O3", "group": "OH", "length_ang": 1.626, "bond_order": 0.76, "charge": -0.91, "hydrogen_bonds_accepted": 1}, {"atoms": "Si2–F4", "group": "F", "length_ang": 1.608, "bond_order": 0.62, "charge": -0.59, "hydrogen_bonds_accepted": 0}, {"atoms": "Si2–O7", "group": "OH", "length_ang": 1.614, "bond_order": 0.8, "charge": -0.93, "hydrogen_bonds_accepted": 0}]}], "barrier": {"at_25_C_kJ_per_mol": {"ωB97M-V": 67.1, "PBE0-D3(BJ)": 66.7, "r²SCAN-D4": 58.1, "LC-ωPBE-D3(BJ)": 66.1, "CCSD(T)": 76.5, "ωB97M-V in C-PCM": 79.2}, "range_over_the_methods_kJ_per_mol": 21.1, "that_range_as_percent_of_ωB97M-V's_barrier": 31, "by_ωB97M-V_it_runs": "from the separate reactants to saddle 1", "its_parts_by_ωB97M-V_kJ_per_mol": {"energy_in_a_vacuum": 50.4, "the_continuum": -50.7, "zero_point_energy": 7.9, "thermal_enthalpy": -4.4, "minus_T_times_entropy": 64.0}}, "rates": [{"celsius": 25, "barrier_by_ωB97M-V_kJ_per_mol": 67.1, "log10_of_the_rate_per_second_with_1_mol_per_L_of_etchant": {"ωB97M-V": 1.0, "PBE0-D3(BJ)": 1.1, "r²SCAN-D4": 2.6, "LC-ωPBE-D3(BJ)": 1.2, "CCSD(T)": -0.6, "ωB97M-V in C-PCM": -1.1}, "log10_of_the_dilute_rate_constant_from_the_separate_reactants_by_ωB97M-V_L_per_mol_s": 1.0}, {"celsius": 80, "barrier_by_ωB97M-V_kJ_per_mol": 79.1, "log10_of_the_rate_per_second_with_1_mol_per_L_of_etchant": {"ωB97M-V": 1.2, "PBE0-D3(BJ)": 1.2, "r²SCAN-D4": 2.5, "LC-ωPBE-D3(BJ)": 1.3, "CCSD(T)": -0.2, "ωB97M-V in C-PCM": -0.6}}], "net_reaction": {"about": "That bond's reaction with the neutral reagent, between separate molecules in the continuum with no explicit water, each at 1 mol/L but for water, which is pure. Against eight measured equilibria, ωB97M-V's net reactions are 28 kJ/mol (109%) too favourable for the four in which HF replaces a borate's OH, and 6 (47%) off on average for the rest.", "smiles": "O + O[Si](O)(F)O[SiH3] >> O[SiH3] + O[Si](O)(O)F", "free_energy_at_25_C_kJ_per_mol": {"ωB97M-V": 3.5, "PBE0-D3(BJ)": 3.8, "r²SCAN-D4": 2.5, "LC-ωPBE-D3(BJ)": 5.3, "CCSD(T)": 6.0, "ωB97M-V in C-PCM": 4.3}, "energy_without_thermal_terms_by_ωB97M-V_kJ_per_mol": 18.3}, "other_saddles_or_held_points": {"about": "These are the structures' own B3LYP-D4 energies, with no thermal terms, above the reactants' complex. None is on the paths above.", "list": [{"between": ["the reactants' complex", "an adduct"], "is_a_saddle": true, "energy_kJ_per_mol": 38.8, "changing_bonds_ang": ["Si–O 2.20"]}, {"between": ["the products' complex", "intermediate 1"], "is_a_saddle": true, "energy_kJ_per_mol": 63.7, "changing_bonds_ang": ["Si–O 2.41", "O–H 1.05", "F–H 1.39", "F–H 1.47", "O–H 1.38", "O–H 1.02", "O–H 1.09"]}, {"between": ["intermediate 2", "an adduct"], "is_a_saddle": true, "energy_kJ_per_mol": 65.9, "changing_bonds_ang": ["O–H 1.20", "F–H 1.34", "O–H 1.22", "O–H 1.07"]}, {"between": ["the products' complex", "an adduct"], "is_a_saddle": true, "energy_kJ_per_mol": 77.7, "changing_bonds_ang": ["Si–O 1.87", "O–H 1.16", "F–H 1.20", "F–H 1.52", "O–H 1.14", "O–H 1.29"]}]}, "starts_in_the_search": 9418, "series": ["Si–OSiH₃, with OH or F on the centre, in which what changes is the number of F groups on the centre", "Si(OH)₂F–OSiH₃ with each etchant"], "structures_ang": {"the separate cluster": ["O -0.941 -0.602 2.108", "Si -0.196 0.343 1.020", "O 1.367 0.497 1.417", "F -0.907 1.789 1.046", "O -0.298 -0.211 -0.478", "Si 0.208 -0.415 -2.037", "H -1.900 -0.738 2.070", "H 1.624 0.772 2.311", "H -0.472 0.583 -2.893", "H -0.159 -1.785 -2.459", "H 1.676 -0.231 -2.105"], "the reactants' complex": ["O -0.002 1.228 1.697", "Si 1.206 0.158 1.528", "O 2.294 0.625 0.428", "F 2.023 0.139 2.916", "O 0.622 -1.321 1.285", "Si 0.379 -2.750 0.505", "O 1.829 -0.145 -2.119", "F -2.150 -0.808 -0.725", "O -0.416 2.916 -0.454", "O -2.393 0.153 1.784", "O -0.776 0.703 -1.943", "H -0.936 0.864 1.795", "H 2.164 0.373 -0.522", "H 0.511 -2.557 -0.957", "H -0.971 -3.250 0.844", "H 1.400 -3.720 0.968", "H 1.938 -1.102 -2.245", "H 2.358 0.270 -2.820", "H -1.522 -0.144 -1.260", "H -0.267 2.439 0.394", "H -1.212 3.450 -0.311", "H -3.124 0.788 1.822", "H -2.415 -0.219 0.872", "H -0.682 1.553 -1.430", "H 0.143 0.358 -2.052"], "saddle 1": ["O 1.357 -0.748 1.363", "Si 1.561 0.234 0.025", "O 2.843 1.280 -0.065", "F 2.432 -0.976 -0.755", "O 0.360 0.277 -1.108", "Si 0.004 -0.551 -2.485", "O -2.344 -1.265 0.271", "F 0.233 3.702 -0.465", "O 0.516 1.621 0.909", "O -1.814 1.060 1.256", "O -0.253 -2.924 0.776", "H 0.881 -0.372 2.118", "H 2.706 2.179 0.266", "H -1.304 -0.052 -2.970", "H -0.091 -2.008 -2.231", "H 1.032 -0.306 -3.526", "H -1.610 -1.913 0.445", "H -3.137 -1.658 0.665", "H 0.349 2.889 0.070", "H 0.868 1.922 1.765", "H -0.677 1.330 1.085", "H -2.030 0.137 0.867", "H -2.362 1.703 0.775", "H 0.063 -3.324 -0.049", "H 0.416 -2.235 0.994"], "intermediate 1": ["O -1.938 -0.850 -0.872", "Si -0.767 -1.465 0.175", "O -0.419 -0.597 1.582", "F -1.997 -2.344 1.036", "O 0.492 -0.561 -0.674", "Si 1.987 -1.081 -1.153", "O 0.034 -2.891 -0.180", "F 1.175 2.959 1.051", "O 0.149 1.931 -1.055", "O 1.640 0.904 2.103", "O -2.381 1.814 -1.143", "H 0.504 2.413 -0.246", "H -0.963 -0.838 2.347", "H 2.712 0.136 -1.599", "H 2.746 -1.701 -0.041", "H 1.914 -2.025 -2.293", "H -0.373 -3.686 0.190", "H 1.400 2.022 1.577", "H -2.816 -1.216 -0.689", "H 0.301 0.917 -0.895", "H -0.877 2.034 -1.102", "H 1.710 0.991 3.068", "H 0.851 0.297 1.922", "H -2.755 2.013 -2.016", "H -2.329 0.824 -1.091"], "saddle 2": ["O -1.816 -0.998 -1.064", "Si -0.785 -1.477 0.167", "O -0.675 -0.485 1.516", "F -1.991 -2.446 0.899", "O 0.539 -0.461 -0.600", "Si 2.099 -0.959 -0.989", "O 0.247 -2.767 -0.032", "F 1.145 3.055 1.174", "O 0.133 1.892 -1.025", "O 1.310 1.019 2.418", "O -2.501 1.692 -1.229", "H 0.435 2.414 -0.245", "H -1.291 -0.710 2.229", "H 2.763 0.278 -1.461", "H 2.805 -1.469 0.205", "H 2.089 -1.957 -2.077", "H -0.073 -3.618 0.300", "H 1.245 2.177 1.724", "H -2.683 -1.430 -1.015", "H 0.331 0.655 -0.785", "H -0.858 1.993 -1.098", "H 2.157 0.571 2.262", "H 0.600 0.410 2.064", "H -2.859 1.907 -2.104", "H -2.365 0.716 -1.234"], "intermediate 2": ["O -1.816 -1.004 -1.060", "Si -0.803 -1.492 0.177", "O -0.683 -0.493 1.515", "F -1.998 -2.464 0.901", "O 0.541 -0.464 -0.599", "Si 2.106 -0.970 -0.995", "O 0.249 -2.760 -0.031", "F 1.151 3.085 1.214", "O 0.145 1.933 -1.034", "O 1.314 1.015 2.417", "O -2.520 1.691 -1.237", "H 0.435 2.452 -0.252", "H -1.300 -0.705 2.232", "H 2.764 0.269 -1.469", "H 2.804 -1.479 0.201", "H 2.076 -1.967 -2.082", "H -0.049 -3.620 0.300", "H 1.248 2.199 1.738", "H -2.687 -1.429 -1.025", "H 0.346 0.589 -0.769", "H -0.842 2.027 -1.102", "H 2.159 0.567 2.248", "H 0.602 0.411 2.062", "H -2.878 1.890 -2.116", "H -2.364 0.719 -1.234"], "saddle 3": ["O 0.508 -1.988 -2.030", "Si 0.380 -0.449 -1.481", "O 1.590 0.156 -0.541", "F 0.769 0.399 -2.828", "O -0.163 -1.592 0.375", "Si -0.287 -3.255 0.503", "O -1.129 0.192 -1.294", "F -1.609 2.267 1.993", "O 1.608 2.947 -0.301", "O -1.080 2.791 -0.271", "O -0.523 -0.159 2.509", "H 1.740 1.979 -0.414", "H 1.692 -0.223 0.345", "H -1.317 -3.758 -0.431", "H 1.017 -3.894 0.225", "H -0.695 -3.546 1.899", "H -1.691 -0.239 -0.632", "H -0.097 2.961 -0.308", "H 0.744 -2.100 -2.964", "H -0.312 -1.030 1.208", "H 2.003 3.351 -1.089", "H -1.192 1.936 -0.748", "H -1.377 2.515 0.994", "H 0.325 0.010 2.950", "H -0.904 0.731 2.332"], "the products' complex": ["O 1.874 -2.414 -2.129", "Si 1.318 -0.940 -1.725", "O 1.718 -0.442 -0.230", "F 2.149 0.035 -2.697", "O -0.041 -1.075 1.644", "Si -1.238 -2.180 1.316", "O -0.266 -0.857 -2.019", "F -0.645 1.157 2.808", "O 2.091 2.271 0.237", "O -0.462 2.515 0.900", "O -1.822 1.075 -0.965", "H 2.340 2.713 -0.589", "H 1.094 -0.671 0.519", "H -2.417 -1.515 0.708", "H -0.643 -3.144 0.364", "H -1.660 -2.880 2.554", "H -0.825 -0.127 -1.644", "H -0.560 1.834 1.898", "H 1.445 -3.202 -1.764", "H -0.274 -0.246 2.149", "H 2.083 1.310 0.025", "H 0.503 2.490 0.618", "H -0.966 2.041 0.187", "H -2.240 1.624 -1.649", "H -2.560 0.629 -0.515"]}, "run_times": ["search by a learned potential (OrbMol-v2) plus a model of solvation (25 atoms): 902 s on 32 vCPUs (AMD EPYC).", "convergence of saddles, with the descents to their ends, by B3LYP-D4 in C-PCM water, in PySCF, 8 runs (25 atoms): 313 to 992 s each on 8 vCPUs (AMD EPYC).", "relaxation of the lowest candidates by B3LYP-D4 in C-PCM water, in PySCF, 7 runs (25 atoms): 40 to 442 s each on 8 vCPUs (AMD EPYC, Intel Xeon).", "vibrations by B3LYP-D4 in C-PCM water, in PySCF, 7 runs (25 atoms): 618 to 1,175 s each on 16 vCPUs (AMD EPYC, Intel Xeon).", "def2-TZVPD single points in PySCF, in four functionals in SMD water, and in ωB97M-V also in C-PCM and a vacuum, 18 runs (3 to 25 atoms): 18 to 855 s each on 4 vCPUs (AMD EPYC).", "search by a learned potential (OrbMol-v2) plus a model of solvation, 3 runs (11 to 14 atoms): 97 to 386 s each on 16 vCPUs (AMD EPYC, Intel Xeon).", "relaxation of the lowest candidates by B3LYP-D4 in C-PCM water, in PySCF, 6 runs (3 to 14 atoms): 17 to 236 s each on 4 vCPUs (AMD EPYC).", "vibrations by B3LYP-D4 in C-PCM water, in PySCF, 6 runs (3 to 14 atoms): 7 to 245 s each on 4 vCPUs (AMD EPYC).", "search by a learned potential (OrbMol-v2) plus a model of solvation, 3 runs (3 to 8 atoms): 10 to 142 s each on 4 vCPUs (AMD EPYC)."]}